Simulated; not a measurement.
{"formula": "Sb2Se3", "space_group": "Pnma", "property": "effective masses", "method": {"name": "r²SCAN+rVV10 without spin–orbit coupling or phonons, as the bare bands' conductivity masses, averaged over each edge's carriers at 300 K", "program": "The DFT code and BoltzTraP2 26.3.1", "known_error": "In our tests against HSE06 with spin–orbit coupling, r²SCAN's mean masses were 8% off for the electrons of 12 semiconductors and 13% off for the holes of nine, which were mostly too light."}, "notes": ["A carrier's mass is the harmonic mean over directions.", "The distance to the next band is the least at one k-point, among the states within 0.1 eV of the edge.", "Spin–orbit coupling on its heavy atoms can change the masses markedly.", "The remaining notes are on the crystal's structure and ground state.", "A crystal with this formula and space group has been made, but this one began from another, predicted structure, and needn't have the same arrangement of atoms.", "Without spin–orbit coupling, a narrow gap in r²SCAN+rVV10 of a compound of Sb, Te, Hg or Tl can be too wide as well as too narrow."], "caution": "The crystal's structure or ground state is in some doubt; see the notes after the results.", "structure": {"cell": {"a": 12.557, "b": 3.818, "c": 12.446}, "sites": [["Sb", "4c", 0.0339, 0.25, 0.2383], ["Sb", "4c", 0.2453, 0.25, 0.442], ["Se", "4c", 0.1109, 0.25, 0.961], ["Se", "4c", 0.2403, 0.25, 0.2336], ["Se", "4c", 0.485, 0.25, 0.8837]], "relaxed_in": "r²SCAN+rVV10", "starting_structure": "a calculated one from the Alexandria database"}, "values": {"electron_mass_mₑ": 0.18, "electron_masses_by_direction_mₑ": {"along b": 0.11, "along a": 0.22, "along c": 0.3}, "electron_density_of_states_mass_mₑ": 0.18, "effective_density_of_conduction_states_at_300_K_per_cm3": 1.9e+18, "conduction_bottom_at": "Γ", "distance_to_the_next_conduction_band_eV": 0.4, "hole_mass_mₑ": 0.74, "hole_masses_by_direction_mₑ": {"along b": 0.43, "along a": 0.96, "along c": 1.5}, "hole_density_of_states_mass_mₑ": 0.83, "effective_density_of_valence_states_at_300_K_per_cm3": 1.9e+19, "valence_top_at": "Γ", "distance_to_the_next_valence_band_eV": 0.04}, "measured": ["Measured: electron mass 2.2 m_e."], "ground_state": {"method": "r²SCAN+rVV10", "program": "dft", "energy_above_hull_meV_per_atom": 67, "magnetic_order": "none"}, "notes_on_the_results": {"notes": ["The remaining notes are on the crystal's structure and ground state.", "The crystal lies 67 meV per atom above another structure of this formula, a measured one (COD 1537807) in space group Pnma too but with its atoms arranged differently."]}, "run_times": {"this_property": ["r²SCAN+rVV10 single point with band energies, 6 runs (20 atoms, 40 k-points): from 9 s (bands at 28 k-points) to 3.2 min (bands at 320 k-points) on 16 vCPUs (AMD EPYC), summing to 6.5 min.", "BoltzTraP2, band interpolation and Boltzmann transport (20 atoms, 9 bands, 348 irreducible k-points): 8 s on 4 vCPUs (AMD EPYC).", "Together these used 1.8 vCPU-hours."]}}